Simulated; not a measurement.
{"formula": "Fr2PuO3", "space_group": "Cmc2_1", "property": "relaxed structure and formation energy", "method": {"name": "r²SCAN+U (U = 1 eV on Pu)", "program": "dft", "known_error": "On 18 oxides and halides of Np and Pu in our tests, each left out of the fit of its elements' energies, it missed measured formation enthalpies by 0.04 eV per atom on average, but, partly against estimated enthalpies, it put some halides 0.05 to 0.27 too low."}, "notes": ["DFT took every step of the relaxation. No distortion of lower symmetry was looked for, except any that an order of spins or orbitals brings, so the crystal may be unstable against one.", "The values with spin–orbit coupling rest on a further run, with no atom moved and the spins started along c. All the others leave it out.", "The hull is built from a list of measured and predicted phases of these elements, in the same method. Most of those were relaxed by a learned potential and then loosely by DFT, which in a few left the potential's cell as it was.", "The energies of the metals with a U, and of O₂, F₂ and Cl₂, each have a shift that is fitted to measured formation enthalpies.", "The density takes Pu's mass number as 244.", "A label such as O1 counts that element's sites, in the structure's order.", "The formation energy is relative to bcc Fr (a calculated form, as the solid has never been made), Pu's fitted energy and O₂'s fitted energy.", "Our list of phases has no other structure of this formula, so none was compared.", "Nearly all the compounds of Fr from which the hull is built are copies of like elements' compounds, so a missing competing phase is likelier than usual.", "The moments on plutonium are the spins alone, without the orbital moment, which opposes the spin and is usually as large or larger. The real moments on plutonium, and their order, may be quite different, or they may vanish.", "Francium and plutonium have no stable isotopes, so this crystal is radioactive.", "Its gap is called direct or indirect in the zone of the magnetic cell, which is twice as large as the crystal's primitive cell and folds its bands.", "The formation energy isn't corrected for spin–orbit coupling.", "In our tests on NpO₂ and PuO₂, the gap in r²SCAN+U was 0.9 to 1.4 eV too narrow (against the measured gaps in McCleskey et al., J. Appl. Phys. 113, 013515, 2013).", "r²SCAN+U can choose the wrong magnetic order, or give one to a crystal that really has none."], "caution": "Some of these results are doubtful; see the notes after them.", "values": {"formation_energy_eV_per_atom": -2.408, "energy_above_hull_meV_per_atom": 0, "band_gap_eV": 1.88, "gap_is_direct": true, "least_direct_gap_eV": 1.88, "density_g_per_cm3": 8.16, "volume_Å3_per_atom": 25.04, "magnetic_order": "antiferromagnetic", "kind_of_order_is_decided_in_this_method": true, "net_moment_μB_per_formula_unit": 0.0, "band_gap_with_spin_orbit_eV": 1.92, "dimensions_of_bonding": 3, "is_polar": true, "nearest_neighbours_Å": {"Pu–O": 2.04, "Fr–O": 3.07}, "neighbours": {"Fr": "6 O at 3.07 to 3.42 Å", "Pu": "5 O (1 at 2.04, 2 at 2.22 and 2 at 2.25 Å) [PuO₅ square pyramid]", "O1": "1 Pu at 2.04 Å and 4 Fr (2 at 3.07 and 2 at 3.42 Å)", "O2": "2 Pu at 2.22 and 2.25 Å (103° apart) and 4 Fr at 3.14 to 3.35 Å"}, "shortest_distances_of_other_pairs_Å": {"Pu–Pu": 3.51, "Fr–Fr": 3.9, "Fr–Pu": 3.95}, "lowest_mixture_of_other_formulas": [{"formula": "Fr2O", "space_group": "R-3m", "share_of_atoms": 0.5, "formation_energy_eV_per_atom": -1.107, "structure_is_by_analogy": true}, {"formula": "PuO2", "space_group": "Fm-3m", "share_of_atoms": 0.5, "formation_energy_eV_per_atom": -3.613, "structure_is_from": "the Materials Project"}], "energy_above_that_mixture_meV_per_atom": -49}, "structure": {"cell": {"a": 11.815, "b": 7.781, "c": 6.536}, "sites": [["Fr", "8b", 0.1648, 0.141, 0], ["Pu", "4a", 0, 0.4182, 0.4704], ["O", "4a", 0, 0.1585, 0.4293], ["O", "8b", 0.1172, 0.4886, 0.7283]], "relaxed_in": "r²SCAN+U (U = 1 eV on Pu)", "before_relaxation": {"source": "a guess, made by putting other elements into another crystal's structure, with its cell estimated from like compounds, by learned potentials and a fit to DFT's volumes", "space_group": "Cmc2_1", "cell": {"a": 11.76, "b": 7.784, "c": 6.624}, "sites": [["Fr", "8b", 0.164, 0.1397, 0], ["Pu", "4a", 0, 0.4208, 0.4592], ["O", "4a", 0, 0.159, 0.4056], ["O", "8b", 0.1204, 0.4865, 0.7191]]}}, "notes_on_the_results": {"notes": ["Through its 5 O, Pu shares edges with 2 Pu. That count leaves out Fr.", "The relaxed crystal is itself among the listed phases, one built by analogy with a form of Cs₂CeO₃.", "An order of the f orbitals strains the crystal by up to 0.4% and shifts atoms by up to 0.04 Å, which is averaged out in the structure that is given. Before that averaging, Pu has 5 O at 2.04 to 2.28 Å.", "Occupations of the f shells' natural orbitals, out of 1 for each spin, with U = 1 eV on Pu: Pu, majority 0.99 × 2, 0.98, 0.96, 0.16, 0.14, 0.09 and minority 0.13, 0.11, 0.07 × 2, 0.06, 0.05, 0.01. These 5f orbitals are found without spin–orbit coupling, which would mix them, so the real states are combinations of them.", "The electrons with a U may settle in several states, and this is the lowest that a search found in this cell. The orbitals with a U have less symmetry than the starting structure, and the atoms were free to follow."]}, "run_times": {"relaxation_and_ground_state": ["r²SCAN+U single point, 12 runs (spin-polarised): from 65 s (24 atoms, 8 k-points, light settings) to 5.3 min (12 atoms, 36 k-points) on 4 vCPUs (Intel Xeon), summing to 28 min.", "r²SCAN+U single point, 11 runs (24 atoms, spin-polarised): from 22 s (18 k-points, light settings) to 3.5 min (72 k-points) on 16 vCPUs, summing to 10 min.", "r²SCAN+U search for the lowest filling of the orbitals, 3 runs (spin-polarised, light settings): from 1.7 min to 5.8 min (both of those: 12 atoms, 8 k-points) on 4 vCPUs (Intel Xeon), summing to 9.3 min.", "r²SCAN+U relaxation, 6 runs (spin-polarised): from 86 s (12 atoms, 36 k-points, 2 steps) to 13 min (24 atoms, 72 k-points, 8 steps) on 16 vCPUs (Intel Xeon), summing to 39 min.", "r²SCAN+U single point with band energies, 3 runs (24 atoms, spin-polarised): from 86 s (12 k-points, bands at 11 k-points) to 6.8 min (72 k-points, bands at 59 k-points) on 16 vCPUs (Intel Xeon), summing to 12 min.", "r²SCAN+U+SOC single point with band energies (24 atoms, 12 k-points, bands at 11 k-points): 8.6 min on 16 vCPUs (Intel Xeon).", "Together these used 21 vCPU-hours."]}}